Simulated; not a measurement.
{"formula": "Ba2Cu2HfSe5", "space_group": "C2/m", "property": "relaxed structure and formation energy", "method": {"name": "r²SCAN+rVV10", "program": "dft", "known_error": "On compounds with a large volume per atom in our tests, it missed measured formation enthalpies by 0.06 eV per atom and volumes by 1.7% on average. Its competing phases and elements may have used any of our builds. Put on one zero, their energies agreed within 0.13 meV per atom in nine of ten, but about one magnetic run in fifty ended in another state."}, "notes": ["A learned potential took the relaxation's first steps, and DFT finished it. No distortion of lower symmetry was looked for, except any that an order of spins or orbitals brings, so the crystal may be unstable against one.", "The values with spin–orbit coupling rest on a further run, with no atom moved. All the others leave it out.", "The hull is built from a list of measured and predicted phases of these elements, in the same method. Most of those were relaxed by a learned potential and then loosely by DFT, which in a few left the potential's cell as it was.", "In our tests the cohesive energies of 22 transition metals missed by 0.4 eV per atom on average, and a compound carries its elements' errors in proportion.", "A label such as Se1 counts that element's sites, in the structure's order.", "The formation energy is relative to bcc Ba, fcc Cu, hcp Hf and trigonal Se.", "Our list of phases has no other structure of this formula, so none was compared.", "r²SCAN+rVV10 puts Cu's and Ag's filled d levels too high, so such a compound's gap is typically 0.6 to 1.1 eV too narrow, and can close."], "caution": "Some of these results are doubtful; see the notes after them.", "values": {"formation_energy_eV_per_atom": -1.508, "energy_above_hull_meV_per_atom": 0, "cohesive_energy_eV_per_atom": 4.8, "band_gap_eV": 0.21, "gap_is_direct": false, "least_direct_gap_eV": 0.44, "density_g_per_cm3": 6.58, "volume_Å3_per_atom": 24.59, "magnetic_order": "none", "formation_energy_with_spin_orbit_eV_per_atom": -1.506, "band_gap_with_spin_orbit_eV": 0.18, "least_direct_gap_with_spin_orbit_eV": 0.4, "dimensions_of_bonding": 3, "is_polar": false, "nearest_neighbours_Å": {"Cu–Se": 2.41, "Hf–Se": 2.69, "Ba–Se": 3.14}, "neighbours": {"Ba": "8 Se at 3.14 to 3.66 Å", "Cu": "4 Se (1 at 2.41, 2 at 2.42 and 1 at 2.43 Å) and 2 Hf at 3.22 Å [CuSe₄ tetrahedron, angles 106 to 116°]", "Hf": "6 Se (2 at 2.69 and 4 at 2.76 Å) and 4 Cu at 3.22 Å [HfSe₆ octahedron, angles 84 to 96°]", "Se1": "2 Cu at 2.43 Å (180° apart) and 4 Ba at 3.14 Å", "Se2": "2 Cu at 2.42 Å (116° apart), 1 Hf at 2.69 Å and 3 Ba (2 at 3.24 and 1 at 3.66 Å)", "Se3": "1 Cu at 2.41 Å, 2 Hf at 2.76 Å and 3 Ba (1 at 3.35 and 2 at 3.50 Å)"}, "shortest_distances_of_other_pairs_Å": {"Ba–Cu": 3.8}, "lowest_mixture_of_other_formulas": [{"formula": "Ba4HfSe6", "space_group": "R-3c", "share_of_atoms": 0.367, "formation_energy_eV_per_atom": -2.208, "structure_is_from": "our own calculations"}, {"formula": "BaHfSe3", "space_group": "Pnma", "share_of_atoms": 0.333, "formation_energy_eV_per_atom": -1.942, "structure_is_from": "our own calculations"}, {"formula": "Cu3Se2", "space_group": "P-42_1m", "share_of_atoms": 0.25, "formation_energy_eV_per_atom": -0.182, "structure_is_from": "the Materials Project"}, {"formula": "Cu", "share_of_atoms": 0.05}], "energy_above_that_mixture_meV_per_atom": -6}, "structure": {"cell": {"a": 14.04, "b": 4.093, "c": 9.504, "beta": 115.76}, "sites": [["Ba", "4i", 0.1759, 0, 0.7024], ["Cu", "4i", 0.4499, 0, 0.7147], ["Hf", "2a", 0, 0, 0], ["Se", "2d", 0, 0.5, 0.5], ["Se", "4i", 0.1454, 0, 0.2996], ["Se", "4i", 0.3864, 0, 0.0511]], "relaxed_in": "r²SCAN+rVV10", "before_relaxation": {"source": "a calculated one, made by putting other elements into a structure from the Materials Project or the Crystallography Open Database and relaxing it with the learned potential PET-OMat", "space_group": "C2/m", "cell": {"a": 14.158, "b": 4.139, "c": 9.638, "beta": 115.28}, "sites": [["Ba", "4i", 0.1745, 0, 0.704], ["Cu", "4i", 0.4508, 0, 0.7176], ["Hf", "2a", 0, 0, 0], ["Se", "2d", 0, 0.5, 0.5], ["Se", "4i", 0.1441, 0, 0.2949], ["Se", "4i", 0.3871, 0, 0.0511]]}}, "notes_on_the_results": {"notes": ["With a gap as narrow as this crystal's, r²SCAN+rVV10 can put the wrong valley lowest, as it does in Ge.", "Through its 8 Se, Ba shares faces with 2 Ba, edges with 5 Ba, 5 Cu and 3 Hf, and corners with 2 Ba, 3 Cu and 3 Hf. Through its 4 Se, Cu shares edges with 5 Ba and 2 Hf, and corners with 3 Ba and 3 Cu (Cu–Se–Cu 116 to 180°). Through its 6 Se, Hf shares edges with 6 Ba, 4 Cu and 2 Hf, and corners with 6 Ba.", "The relaxed crystal is itself among the listed phases, one built by analogy with a form of Ba₂Cu₂ThSe₅.", "No moments survive from a start with parallel spins.", "The band gap is indirect, from Γ to the zone-boundary point k = (1, 0, 0). The least direct gap lies at Γ. Here k is in the reciprocal axes of the conventional cell."]}, "run_times": {"relaxation_and_ground_state": ["r²SCAN+rVV10 single point, 4 runs (10 atoms): from 14 s (54 k-points, light settings) to 20 s (54 k-points, spin-polarised, light settings) on 4 vCPUs (AMD EPYC), summing to 67 s.", "r²SCAN+rVV10 single point, 2 runs (10 atoms): 9 s (192 k-points) and 10 s (189 k-points) on 16 vCPUs (AMD EPYC).", "r²SCAN+rVV10 relaxation (10 atoms, 81 k-points, 5 steps): 13 s on 16 vCPUs (AMD EPYC).", "r²SCAN+rVV10 single point with band energies (10 atoms, 108 k-points, bands at 141 k-points): 14 s on 16 vCPUs (AMD EPYC).", "r²SCAN+rVV10 single point with band energies (10 atoms, 108 k-points, bands at 10 k-points): 22 s on 4 vCPUs (AMD EPYC).", "r²SCAN+rVV10+SOC single point with band energies (10 atoms, 54 k-points, bands at 12 k-points): 17 s on 16 vCPUs (AMD EPYC).", "Together these used 23 vCPU-minutes."]}}